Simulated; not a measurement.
{"material": "amorphous SiO₂/largely crystalline HfO₂ with an oxide layer of 50% Ca and 50% La", "family": "dipole layers between amorphous silica and largely crystalline hafnia", "design": {"dopant": "Ca", "codopant": "La", "share": 50}, "added_cations_1e14_per_cm2": {"Ca": 3.63, "La": 3.63}, "method": "Learned potentials made this structure. NEP89 quenched the two films, and PET-MAD relaxed them, and then, with every mass set to 25 u, melted the middle of the stack at 5000 K, held it at 3200 K for 4.5 ps, cooled it to 1400 K in 9 ps and then to 100 K, and relaxed it. r²SCAN at 500 eV (PAW, Γ point, dipole correction) then relaxed it for up to 12 steps, towards 0.12 eV/Å. Atoms tagged 0 stayed where the potentials put them, and those tagged 2 moved as one body. The undoped stacks' and crystalline oxides' values were calculated beforehand in the DFT code, with the same PAW files. A threshold shift is the vacuum step of a blank, which is the same stack with a layer of HfO₂, less this stack's.", "check_against_measurements": "This method missed its check: for six elements, differences between mean shifts were 0.32 V off, where 0.25 was allowed and predicting no change gives 0.44. That supports a large change's direction, and not its size. The other quantities are unchecked. No measured shift was compared for Ca.", "limits": "There is no silicon channel, gate metal or fixed charge, and the layer was put at the interface by hand. The potentials have no explicit long-range electrostatics. PET-MAD's energies favour large dipoles more than r²SCAN's do, so it probably exaggerates differences between layers. The slab's free faces can set its gap. The melt's height is fixed by an assumed volume for each oxide, which the added thickness mostly repeats.", "note": "This is one small glass. Its step scatters from glass to glass by 0.6 to 1.2 V, depending on the layer, so only the mean of many is a prediction. A state's shares are as the DFT code divides it among the atoms, and another division would give other shares.", "zero_of_the_shifts": "The blank only adds HfO₂ to HfO₂, which should shift nothing, yet its vacuum step lies 0.26 ± 0.05 V from that of the stack with no layer, for an unknown cause. So the zero of these shifts is unsure by about that much, and those from the blank were mostly more negative than the measured ones.", "threshold_shift_of_all_cells_V": {"mean": -0.722, "standard_error": 0.076, "cells": 127, "mean_from_the_stack_with_no_layer": -0.454}, "r2SCAN": {"vacuum_step_hafnia_less_silica_eV": -2.431, "slab_gap_eV": 3.153, "highest_filled_state_shares": {"Si": 0.03, "O": 0.95, "Hf": 0.0, "Ca": 0.0, "La": 0.01}, "lowest_empty_state_shares": {"Si": 0.0, "O": 0.39, "Hf": 0.61, "Ca": 0.0, "La": 0.0}, "threshold_shift_V": 0.519, "largest_force_left_eV_per_angstrom": 0.038, "dopants": {"Ca": {"effective_coordination_number": 4.83, "oxygen_bond_angstrom": 2.33, "share_of_its_oxygens_on_Si": 0.5, "share_of_its_oxygens_on_Hf": 0.67}, "La": {"effective_coordination_number": 5.4, "oxygen_bond_angstrom": 2.453, "share_of_its_oxygens_on_Si": 0.78, "share_of_its_oxygens_on_Hf": 0.33}}, "Si_O_Si_bridges": 38, "oxygens_on_one_Si": 20, "O_O_bonds": 0}, "structure_from_the_learned_potentials": {"cell_angstrom": [10.5, 10.5, 29.0], "elements": "Si Si O O O O Si Si O Si Si Si O O Si O O O O O Si Si Si O Si Si O O Si Si O Si O O O O O Si Si O O O O O O O O O O O Si O Si O O O Si O O O Si O O O O O O O O Si Si O O O O O O O O Hf Hf O Hf Hf O O Hf O O Hf Hf O O O Hf O O O O O O O Hf O O Hf Hf Hf Hf O O Hf Hf O O O Hf Hf O O O O O O Hf O O Hf Hf O O O O Hf O O Hf O O O Hf O Hf O O O Ca Ca O O La O O O La La Ca La Ca O O O", "tags": "010100010111011111010101011000001110111100011011101101011010000110011010122222112222222112211212121211111112222112212221112122121212211111221111111111111111111111", "positions_angstrom": [[0.085, 1.847, 6.212], [1.088, 8.178, 9.237], [5.733, 1.923, 8.875], [2.839, 3.097, 12.127], [9.48, 2.924, 5.581], [9.494, 8.159, 6.152], [8.336, 3.964, 6.208], [3.173, 7.684, 16.376], [6.788, 7.422, 5.922], [3.3, 4.145, 10.913], [6.794, 1.598, 10.04], [7.638, 10.078, 14.292], [6.843, 3.628, 5.633], [3.77, 7.461, 12.287], [4.434, 8.607, 11.351], [2.375, 5.379, 10.671], [6.685, 0.836, 14.751], [7.922, 10.121, 12.654], [8.656, 5.58, 6.103], [6.059, 8.423, 11.79], [0.212, 9.227, 6.503], [10.201, 3.168, 11.452], [4.4, 2.756, 8.48], [8.717, 3.702, 11.837], [8.275, 7.118, 6.584], [8.758, 7.252, 9.682], [1.493, 8.865, 10.601], [4.267, 8.167, 5.141], [3.259, 9.254, 5.891], [3.869, 7.798, 8.259], [1.657, 8.867, 5.78], [5.261, 3.991, 5.894], [7.923, 4.448, 17.987], [8.217, 5.954, 10.478], [1.694, 7.484, 15.815], [4.216, 2.88, 5.269], [3.926, 10.037, 11.991], [1.314, 0.704, 16.628], [8.28, 5.247, 11.932], [3.441, 3.155, 9.658], [1.594, 2.156, 5.663], [10.28, 0.24, 6.016], [2.362, 7.375, 8.687], [4.518, 8.221, 9.723], [4.085, 8.699, 15.539], [8.092, 7.309, 8.204], [8.309, 1.737, 9.467], [4.791, 4.574, 11.352], [6.451, 2.548, 11.3], [3.715, 9.208, 7.461], [5.839, 3.728, 12.237], [8.392, 8.585, 10.518], [5.203, 6.975, 5.82], [6.799, 5.056, 12.58], [8.313, 3.641, 7.788], [5.365, 3.131, 13.637], [7.284, 9.417, 11.362], [0.012, 2.103, 7.814], [10.38, 7.107, 9.606], [4.516, 6.73, 7.26], [3.172, 1.799, 5.94], [5.078, 5.465, 5.194], [3.427, 1.845, 7.551], [0.583, 4.27, 12.304], [10.229, 3.436, 9.846], [3.462, 0.288, 5.384], [4.916, 3.97, 7.506], [5.654, 1.527, 18.65], [6.632, 0.045, 10.415], [9.313, 2.744, 8.682], [1.915, 3.879, 13.222], [0.502, 9.185, 8.121], [1.858, 0.206, 15.188], [4.347, 4.247, 22.047], [1.871, 2.491, 23.804], [4.68, 5.996, 23.858], [9.929, 2.489, 23.859], [1.871, 5.994, 23.805], [7.873, 2.588, 20.124], [9.339, 6.014, 18.157], [3.237, 9.493, 22.331], [7.12, 9.495, 23.803], [5.825, 7.742, 23.433], [0.573, 4.238, 23.434], [4.347, 0.744, 22.047], [1.819, 7.744, 21.846], [0.572, 7.74, 23.433], [3.017, 9.529, 20.242], [5.869, 9.458, 19.582], [0.575, 0.739, 23.434], [8.488, 9.492, 22.331], [8.134, 7.794, 18.163], [3.938, 6.178, 16.386], [9.599, 0.741, 22.046], [8.805, 5.627, 14.947], [7.07, 7.74, 21.846], [10.452, 4.759, 19.197], [1.871, 9.492, 23.804], [0.53, 9.669, 19.778], [7.121, 5.995, 23.806], [8.164, 5.967, 20.161], [0.212, 7.458, 18.659], [6.902, 4.371, 19.652], [8.628, 3.586, 14.881], [9.405, 7.491, 15.504], [1.85, 7.958, 19.702], [1.578, 3.969, 19.793], [3.236, 5.996, 22.332], [5.822, 0.742, 23.434], [4.679, 9.492, 23.858], [7.117, 2.492, 23.803], [0.229, 8.854, 15.115], [9.507, 9.314, 18.475], [9.93, 5.99, 23.856], [1.82, 4.243, 21.848], [6.754, 8.749, 14.54], [8.486, 2.49, 22.332], [8.487, 5.99, 22.331], [4.677, 2.496, 23.859], [8.364, 9.394, 20.252], [3.126, 2.415, 20.128], [0.048, 1.731, 12.046], [9.597, 4.238, 22.047], [5.235, 4.082, 18.364], [3.237, 2.495, 22.331], [7.069, 0.742, 21.847], [4.36, 2.134, 16.131], [5.822, 4.244, 23.435], [4.053, 2.382, 18.027], [7.067, 4.244, 21.848], [3.125, 7.751, 18.069], [1.82, 0.745, 21.846], [9.598, 7.741, 22.044], [6.885, 7.845, 19.774], [8.456, 0.519, 18.24], [0.441, 9.851, 17.08], [7.036, 0.61, 19.673], [2.672, 4.16, 18.054], [4.348, 7.744, 22.045], [9.929, 9.49, 23.858], [1.822, 0.7, 19.807], [6.895, 5.661, 15.352], [4.036, 5.753, 18.397], [5.62, 6.27, 19.514], [0.548, 2.239, 19.704], [2.433, 5.322, 13.748], [9.424, 2.665, 18.185], [1.766, 4.842, 15.915], [9.147, 6.115, 12.981], [0.341, 1.956, 16.645], [4.352, 0.412, 14.465], [2.473, 0.905, 17.835], [1.54, 3.027, 14.501], [2.745, 5.988, 20.061], [6.526, 3.234, 15.62], [5.435, 7.023, 14.053], [10.059, 1.928, 14.414], [1.416, 6.838, 12.13], [1.583, 0.04, 11.958], [9.144, 10.256, 14.905], [10.103, 5.209, 16.512], [0.803, 8.828, 13.282]]}, "structure_after_r2SCAN": {"cell_angstrom": [10.5, 10.5, 29.0], "elements": "Si Si O O O O Si Si O Si Si Si O O Si O O O O O Si Si Si O Si Si O O Si Si O Si O O O O O Si Si O O O O O O O O O O O Si O Si O O O Si O O O Si O O O O O O O O Si Si O O O O O O O O Hf Hf O Hf Hf O O Hf O O Hf Hf O O O Hf O O O O O O O Hf O O Hf Hf Hf Hf O O Hf Hf O O O Hf Hf O O O O O O Hf O O Hf Hf O O O O Hf O O Hf O O O Hf O Hf O O O Ca Ca O O La O O O La La Ca La Ca O O O", "tags": "010100010111011111010101011000001110111100011011101101011010000110011010122222112222222112211212121211111112222112212221112122121212211111221111111111111111111111", "positions_angstrom": [[0.085, 1.847, 6.212], [1.086, 8.171, 9.232], [5.733, 1.923, 8.875], [2.882, 3.126, 12.124], [9.48, 2.924, 5.581], [9.494, 8.159, 6.152], [8.336, 3.964, 6.208], [3.156, 7.376, 16.495], [6.788, 7.422, 5.922], [3.304, 4.161, 10.895], [6.781, 1.605, 10.056], [7.677, 10.102, 14.252], [6.843, 3.628, 5.633], [3.827, 7.384, 12.318], [4.465, 8.544, 11.37], [2.361, 5.386, 10.678], [6.819, 0.941, 14.645], [7.995, 10.026, 12.638], [8.656, 5.58, 6.103], [6.097, 8.37, 11.783], [0.212, 9.227, 6.503], [10.199, 3.12, 11.458], [4.4, 2.756, 8.48], [8.719, 3.668, 11.851], [8.275, 7.118, 6.584], [8.775, 7.223, 9.663], [1.477, 8.832, 10.618], [4.267, 8.167, 5.141], [3.259, 9.254, 5.891], [3.869, 7.798, 8.259], [1.657, 8.867, 5.78], [5.261, 3.991, 5.894], [7.97, 4.067, 18.11], [8.261, 5.91, 10.453], [1.666, 7.369, 15.939], [4.216, 2.88, 5.269], [3.962, 9.95, 12.058], [1.332, 0.527, 16.748], [8.316, 5.223, 11.91], [3.432, 3.16, 9.652], [1.594, 2.156, 5.663], [10.28, 0.24, 6.016], [2.362, 7.375, 8.687], [4.515, 8.202, 9.74], [4.153, 8.339, 15.687], [8.092, 7.309, 8.204], [8.297, 1.756, 9.488], [4.808, 4.61, 11.282], [6.42, 2.539, 11.338], [3.715, 9.208, 7.461], [5.826, 3.779, 12.21], [8.406, 8.556, 10.496], [5.203, 6.975, 5.82], [6.818, 5.096, 12.528], [8.313, 3.641, 7.788], [5.331, 3.351, 13.666], [7.305, 9.384, 11.338], [0.012, 2.103, 7.814], [10.391, 7.084, 9.581], [4.516, 6.73, 7.26], [3.172, 1.799, 5.94], [5.078, 5.465, 5.194], [3.427, 1.845, 7.551], [0.587, 4.203, 12.326], [10.232, 3.419, 9.858], [3.462, 0.288, 5.384], [4.916, 3.97, 7.506], [5.612, 1.254, 19.014], [6.64, 0.047, 10.448], [9.313, 2.744, 8.682], [1.92, 3.824, 13.235], [0.502, 9.185, 8.121], [1.927, 0.004, 15.346], [4.369, 3.882, 22.181], [1.892, 2.126, 23.939], [4.701, 5.632, 23.992], [9.951, 2.124, 23.993], [1.892, 5.629, 23.939], [7.94, 2.232, 20.279], [9.365, 5.656, 18.293], [3.258, 9.128, 22.466], [7.141, 9.13, 23.937], [5.846, 7.378, 23.567], [0.595, 3.874, 23.568], [4.369, 0.38, 22.182], [1.841, 7.379, 21.98], [0.594, 7.375, 23.567], [3.052, 9.173, 20.386], [5.927, 9.084, 19.66], [0.597, 0.375, 23.568], [8.509, 9.127, 22.465], [8.168, 7.428, 18.269], [3.831, 5.832, 16.506], [9.621, 0.376, 22.181], [8.856, 5.6, 14.947], [7.091, 7.375, 21.98], [10.513, 4.373, 19.255], [1.892, 9.127, 23.939], [0.586, 9.344, 19.856], [7.143, 5.63, 23.94], [8.186, 5.585, 20.301], [0.22, 7.121, 18.827], [6.928, 3.996, 19.755], [8.678, 3.558, 14.899], [9.411, 7.472, 15.435], [1.874, 7.613, 19.83], [1.624, 3.603, 19.918], [3.258, 5.631, 22.466], [5.844, 0.378, 23.568], [4.7, 9.128, 23.992], [7.139, 2.127, 23.937], [0.291, 8.793, 15.15], [9.542, 8.97, 18.576], [9.952, 5.625, 23.99], [1.841, 3.878, 21.982], [6.558, 8.941, 14.541], [8.508, 2.125, 22.467], [8.508, 5.626, 22.465], [4.698, 2.131, 23.994], [8.424, 9.016, 20.383], [3.15, 2.08, 20.287], [0.039, 1.678, 12.048], [9.619, 3.874, 22.182], [5.284, 3.781, 18.423], [3.258, 2.13, 22.465], [7.091, 0.377, 21.981], [4.551, 1.771, 16.282], [5.843, 3.879, 23.569], [4.12, 2.081, 18.126], [7.088, 3.879, 21.983], [3.12, 7.428, 18.196], [1.841, 0.38, 21.981], [9.619, 7.377, 22.178], [6.932, 7.473, 19.885], [8.442, 0.16, 18.375], [0.377, 9.723, 17.187], [7.055, 0.245, 19.817], [2.72, 3.808, 18.184], [4.37, 7.38, 22.179], [9.951, 9.125, 23.992], [1.894, 0.358, 19.928], [6.953, 5.648, 15.358], [4.042, 5.422, 18.508], [5.649, 5.921, 19.623], [0.59, 1.872, 19.854], [2.356, 5.26, 13.845], [9.45, 2.274, 18.348], [1.733, 4.548, 16.003], [9.183, 6.082, 12.97], [0.434, 1.843, 16.731], [4.516, 0.018, 14.614], [2.496, 0.656, 17.957], [1.571, 2.883, 14.468], [2.779, 5.631, 20.196], [6.547, 3.189, 15.569], [5.473, 6.918, 14.009], [10.058, 1.868, 14.424], [1.407, 6.803, 12.155], [1.635, 0.015, 11.952], [9.17, 10.194, 14.91], [10.096, 5.166, 16.56], [0.908, 8.802, 13.336]]}, "run_times": ["melt and quench of 2 cells with the learned potential PET-MAD, 64 runs (162 atoms): 2,109 to 5,651 s each on 4 vCPUs (AMD EPYC, Intel Xeon).", "r²SCAN relaxation, 128 runs (162 atoms): 99 to 1,797 s each on 16 vCPUs (AMD EPYC, Intel Xeon).", "HSE06 single point, 4 runs (162 atoms): 420 to 709 s each on 16 vCPUs (AMD EPYC)."]}